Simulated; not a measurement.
{"formula": "Na3LiZnTeO6", "space_group": "C2", "property": "lattice thermal conductivity", "of": {"temperature_K": 600}, "method": {"name": "the phonons' Boltzmann equation with three-phonon, four-phonon and isotope scattering, and wave-like tunnelling between branches, on forces from r²SCAN", "program": "The DFT code, phono3py 4.13 and FourPhonon 1.3, with our own scripts for the force constants", "known_error": "In our tests near 300 K, some in PBEsol, crystals that were too anharmonic for this method or had imaginary modes came out at 0.3 to 4 times the measured value."}, "notes": ["Na and Li are ordered here on sites with like surroundings, over which a real sample may mix them at random. The conductivity is the ordered model's. Scattering by disorder is left out, so the disordered alloy's may be several times lower, above all where it mixes unlike masses.", "An element's sites are numbered in the order in which the structure lists them.", "Wavevectors q are in the reciprocal axes of the conventional cell.", "The values leave out spin–orbit coupling.", "The remaining notes are on the crystal's structure and ground state.", "The gap in r²SCAN is typically 20 to 30% too narrow, by our tests."], "caution": "Some of these results are doubtful; see the notes after them.", "structure": {"cell": {"a": 5.335, "b": 9.2, "c": 5.606, "beta": 108.7}, "sites": [["Na", "2a", 0, 0, 0], ["Na", "2a", 0, 0.3184, 0], ["Na", "2a", 0, 0.6713, 0], ["Li", "2b", 0, 0.1623, 0.5], ["Zn", "2b", 0, 0.8309, 0.5], ["Te", "2b", 0, 0.4961, 0.5], ["O", "4c", 0.2149, 0.6501, 0.706], ["O", "4c", 0.2253, 0.3463, 0.7072], ["O", "4c", 0.2331, 0.4929, 0.2955]], "relaxed_in": "r²SCAN", "starting_structure": "a calculated one from the Open Quantum Materials Database"}, "values": {"conductivity_W_per_m_K": null}, "ground_state": {"method": "r²SCAN", "program": "dft", "energy_above_hull_meV_per_atom": 0, "magnetic_order": "none"}, "notes_on_the_results": {"notes": ["The conductivity isn't settled, since at 600 K the calculated widths of its phonons are on average 8.3% of their frequencies, and we trust this perturbation theory only up to 8%. Without four-phonon scattering, whose calculated rates are unsure once they are so high, the mean width would be 4.5%. The fitted force constants give no imaginary phonon.", "The solution itself came to 1.97 W/(m K), as a mean over directions. That and the figures below may be far off, and count as no values. In our tests, crystals that were too anharmonic mostly came out at 0.4 to 0.9 times their measured conductivities, but CuI at 4 times. The force constants were fitted to the forces in 142 randomly displaced supercells, with Born charges found by perturbation theory with r²SCAN.", "By direction, the solution came to 2.08 W/(m K) along a, 1.94 along b and 1.89 along c.", "The heat capacity is 3.58 MJ/(m³ K). In displacements as large as classical thermal motion's, the cubic forces are 22% of the harmonic ones. The strongest bonds set that figure, which says little of a loosely held atom. Over all the modes, most of which carry little heat, the phonons' widths are on average 8.3% of their frequencies, and would be 4.5% without four-phonon scattering. Four-phonon collisions make 17% of the scattering of those that carry the heat.", "Half of the heat is carried by phonons below 67 cm⁻¹, and nine tenths below 207, in a spectrum that reaches 692. Half is carried by free paths of over 11 nm, in modes that hold 0.48% of the heat capacity. Half is carried by phonons that are faster than 3.5 km/s, and half by those that live longer than 2.7 ps. These medians follow whichever modes still carry the heat, so more scattering can raise them.", "By frequency, in steps of 50 cm⁻¹ from zero, the shares of the heat are 34, 41, 10, 4, 2, 1, 1, 1, 1 and 0%, with 5% above 500. By branch, counted from the lowest at each wavevector, the first 6 carry 17, 38, 26, 3, 2 and 1%, and the other 30 together 13%.", "These are the 8 modes with the largest shares of the heat on this mesh of 810 wavevectors, each with its number of equivalent wavevectors, its frequency, speed and lifetime, and their joint share: branch 3 at q = (0, 0, 1/9), ×2, 45 cm⁻¹, 6.3 km/s, 13 ps, 4.7%; branch 2 at q = (0, 1/5, 1/9), ×4, 41 cm⁻¹, 3.9 km/s, 14 ps, 3.6%; branch 3 at q = (1/9, 0, 0), ×2, 47 cm⁻¹, 6.3 km/s, 9.2 ps, 3.6%; branch 3 at q = (0, 1/5, 0), ×2, 47 cm⁻¹, 6.3 km/s, 6.9 ps, 2.9%; branch 2 at q = (1/9, 1/5, 0), ×4, 39 cm⁻¹, 3.7 km/s, 12 ps, 2.9%; branch 2 at q = (1/9, 0, −1/9), ×2, 33 cm⁻¹, 3.8 km/s, 15 ps, 2.2%; branch 1 at q = (1/9, 0, −1/9), ×2, 30 cm⁻¹, 3.6 km/s, 15 ps, 2.0%; branch 2 at q = (0, 1/5, 0), ×2, 26 cm⁻¹, 3.5 km/s, 15 ps, 1.9%. The modes nearest Γ also stand for the longer waves that the mesh misses, so their shares, and those of the lowest frequencies, depend on the mesh. The four-phonon rates are sampled at random, so the lifetime and share of a mode that is scattered mostly that way can be far off.", "It would be 22% higher without four-phonon scattering, the same with one isotope of each element, and the same by relaxation times, which treat every collision as resisting the flow. Tunnelling between modes gives 28% of it, or 0.55 W/(m K), which is left out of the shares of the heat above. Our own correction for the longest sound waves, which phono3py's mesh samples poorly, gives 11% of the conductivity. In grains of 100 nm, whose walls scatter every phonon, it is 1.74 W/(m K), or 88% as much. That includes 0.55 W/(m K) of tunnelling, which was calculated again with the walls' scattering added to the modes' widths. Of the heat in those grains, tunnelling aside, half is carried below 77 cm⁻¹ and nine tenths below 251, and the lowest three branches carry 78%. With tunnelling, the conductivity within such a grain is 1.85 W/(m K) along a, 1.74 along b and 1.63 along c. Tunnelling isn't calculated again for the mean values without four-phonon scattering and with one isotope of each element, but is held at 0.55 W/(m K).", "By the fitted force constants, the lowest optical mode at Γ is 115 cm⁻¹, with 73% of its kinetic energy on Na (64% on Na1) and 15% on Zn; and the lowest mode of the waves that double the cell, at q = (0, 0, 1/2), is 77 cm⁻¹, moving the atoms mostly along b, with 43% of its kinetic energy on Te, 29% on Zn and 23% on O. A mode can be low because its atoms are heavy, so these shares needn't show which atom is held most loosely.", "At 600 K its phonons are strongly damped. Heat then also shifts their frequencies, which is left out, and can change the value by a third or more.", "A separate calculation of its harmonic spectrum, by frozen waves, found no imaginary mode at its own wavevectors."]}, "run_times": {"this_property": ["Drawing of randomly displaced supercells: 1 s on 4 vCPUs (AMD EPYC).", "r²SCAN single point, 50 runs: from 4 s (60 atoms, 9 k-points) to 20 s (60 atoms, 12 k-points) on 16 vCPUs, summing to 9.3 min.", "r²SCAN single point, 96 runs: from 12 s (36 atoms, 6 k-points) to 43 s (48 atoms, 9 k-points) on 4 vCPUs (Intel Xeon), summing to 42 min.", "r²SCAN DFPT permittivity and Born charges with their ground state (12 atoms, 84 k-points, further k-points of its own for the field's response): 11 s on 16 vCPUs (Intel Xeon).", "phono3py and FourPhonon, phonon Boltzmann transport with three-phonon scattering and randomly sampled four-phonon processes, after a fit of force constants to given forces (12 atoms, 810 three-phonon q-points): 9.3 min on 16 vCPUs (AMD EPYC).", "Together these used 7.8 vCPU-hours."]}}